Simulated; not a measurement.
{"formula": "ScCo5P2", "space_group": "Immm", "property": "plasma frequency and Fermi velocity", "method": {"name": "r²SCAN", "program": "The DFT code and BoltzTraP2 26.3.1", "known_error": "In our tests on 28 metals, its plasma frequencies missed the measured ones by 13% in the median and were mostly too high, most of all in the magnets Fe and FeSn, at 1.7 and 2.6 times the measured."}, "notes": ["BoltzTraP2 interpolated the bands from 1248 irreducible k-points. The sums over the Fermi surface are at 300 K, without spin–orbit coupling. The plasma frequency is Drude's, unscreened. All electrons are taken to have one mean free path λ, which isn't calculated. Correlations that make electrons heavier are left out.", "These are the figures of the magnetic order that is given, and can change much with that order.", "The remaining notes are on the crystal's structure and ground state.", "r²SCAN puts the magnetic metals Cr, Fe and Co too low in energy beside many of their compounds, so one that has been made can seem unstable, most of all where that element is among its competing phases.", "r²SCAN can give a metal moments that are too large, or that the real one lacks, and can choose the wrong order."], "values": {"plasma_frequency_eV": 2.27, "rms_fermi_velocity_1e5_m_per_s": 2.02, "resistivity_times_mean_free_path_1e-16_ohm_m2": 21.9, "lowest_plasma_frequency_eV": 1.92, "highest_plasma_frequency_eV": 2.67, "resistivity_times_mean_free_path_along_best_axis_1e-16_ohm_m2": 18.1, "resistivity_times_mean_free_path_along_worst_axis_1e-16_ohm_m2": 24.7}, "structure": {"cell": {"a": 3.457, "b": 6.404, "c": 8.609}, "sites": [["Sc", "2a", 0, 0, 0], ["Co", "2d", 0.5, 0, 0.5], ["Co", "8l", 0, 0.1927, 0.3532], ["P", "4j", 0.5, 0, 0.248]], "relaxed_in": "r²SCAN", "starting_structure": "a calculated one from the Alexandria database"}, "ground_state": {"method": "r²SCAN", "program": "dft", "energy_above_hull_meV_per_atom": 139, "magnetic_order": "antiferromagnetic"}, "notes_on_the_results": {"notes": ["The plasma frequency is 2.67 eV along b, 2.14 along a and 1.92 along c, with a root mean square of 2.27. On their own k-mesh, these sums have 0.57 states per eV and atom at the Fermi level.", "The resistivity times λ is 18.1 × 10⁻¹⁶ Ω m² along b, 24.1 along a and 24.7 along c, with a harmonic mean of 21.9."]}, "run_times": {"this_property": ["r²SCAN single point with band energies, 10 runs (16 atoms, 540 k-points, spin-polarised): from 30 s (bands at 243 k-points) to 92 s (bands at 416 k-points) on 16 vCPUs, summing to 10 min.", "BoltzTraP2, band interpolation and Boltzmann transport, 4 runs (16 atoms, 20 bands): from 4 s (84 irreducible k-points) to 15 s (1,248 irreducible k-points) on 4 vCPUs (AMD EPYC), summing to 32 s.", "Together these used 2.8 vCPU-hours."]}}